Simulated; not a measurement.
{"formula": "Ce3Te4", "space_group": "I-43d", "property": "a calculation that gave no result", "of": {"calculation": "relaxation and ground state"}, "method": {"name": "r²SCAN+rVV10", "program": "dft"}, "structure": {"cell": {"a": 9.681}, "sites": [["Ce", "12a", 0.375, 0, 0.25], ["Te", "16c", 0.0753, 0.0753, 0.0753]], "relaxed_in": null, "starting_structure": "a calculated one from the Materials Project"}, "notes_on_the_results": {"notes": ["It was stopped before it finished."]}, "run_times": {"relaxation_and_ground_state": ["r²SCAN+rVV10 single point, 6 runs (14 atoms): from 70 s (5×5×5 k-mesh, light settings) to 12 min (4×4×4 k-mesh, spin-polarised, light settings) on 4 vCPUs (AMD EPYC), summing to 26 min.", "r²SCAN+rVV10 single point, 15 runs (14 atoms, spin-polarised): from 51 s (5×5×5 k-mesh, light settings) to 49 min (4×4×4 k-mesh, light settings) on 16 vCPUs (AMD EPYC), summing to 4.2 h.", "r²SCAN+rVV10 single point, 3 runs (28 atoms, spin-polarised): from 94 min (54 k-points, light settings) to 4.4 h (108 k-points) on 32 vCPUs, summing to 9.0 h.", "r²SCAN+rVV10 relaxation, 3 runs (14 atoms, spin-polarised): from 4.7 min (5×5×5 k-mesh, 5 steps) to 37 min (5×5×5 k-mesh, 10 steps) on 16 vCPUs (AMD EPYC), summing to 73 min.", "r²SCAN+rVV10 relaxation (14 atoms, 5×5×5 k-mesh, spin-polarised, 5 steps): 13 min on 32 vCPUs (AMD EPYC).", "r²SCAN+rVV10 single point, with its SCF unconverged, 5 runs (spin-polarised): from 4.2 min (14 atoms, 4×4×4 k-mesh, light settings) to 2.2 h (28 atoms, 108 k-points) on 16 vCPUs (AMD EPYC), summing to 3.1 h.", "r²SCAN+rVV10 relaxation, with its SCF unconverged, 4 runs (spin-polarised): from 4.3 min (14 atoms, 5×5×5 k-mesh) to 31 min (28 atoms, 48 k-points) on 16 vCPUs (AMD EPYC), summing to 49 min.", "r²SCAN+rVV10 relaxation, unfinished (28 atoms, 48 k-points, spin-polarised): 5.0 h on 32 vCPUs (AMD EPYC).", "r²SCAN+rVV10 single point with band energies, with its SCF unconverged, 2 runs (28 atoms, 108 k-points, bands at 132 k-points, spin-polarised): 2.4 to 3.1 h each on 16 vCPUs (AMD EPYC).", "r²SCAN+rVV10 single point with band energies, out of memory (28 atoms, 108 k-points, bands at 132 k-points, spin-polarised): 11 s on 32 vCPUs (AMD EPYC).", "Together these used 693 vCPU-hours."]}}